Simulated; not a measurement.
{"formula": "Ag2Mg3F8", "space_group": "C2/m", "property": "infrared spectrum", "method": {"name": "r²SCAN, from the harmonic vibrations at Γ and the Born charges", "program": "dft", "known_error": "In our tests of r²SCAN on 200 measured infrared and Raman lines of 41 crystals, half of the frequencies were within 1.6% and nine in ten within 7%, soft ones worst, but no intensity was compared with a measurement."}, "notes": ["By symmetry, the optical modes are 10Ag + 8Bg, seen in Raman spectra alone; and 7Au + 11Bu, seen in infrared spectra alone.", "Only a few kinds of bond are examined in naming a mode's motion, so it may also stretch others.", "The lines are at their harmonic, transverse frequencies. Stability away from Γ wasn't calculated. Intensities are areas, averaged over directions and for a mole of the formula as it's written. A relative one has the largest as 100, and is null where symmetry forbids the line. Brackets give the direction of the field that is absorbed. Only the main shares of the kinetic energy are given.", "The remaining notes are on the crystal's structure and ground state.", "r²SCAN puts Cu's and Ag's filled d levels too high, so such a compound's gap is typically 1 to 2 eV too narrow, and can close."], "caution": "Some of these results are doubtful; see the notes after them.", "values": {"infrared_active_lines": 18, "strongest_line_cm-1": 418, "its_intensity_km_per_mol": 692, "total_intensity_km_per_mol": 3030, "highest_polar_longitudinal_frequency_cm-1": 575, "lines": [{"frequency_cm-1": 65, "symmetry": "Bg", "relative_intensity": null, "raman_active": true, "kinetic_energy": "Ag 84%"}, {"frequency_cm-1": 80, "symmetry": "Ag", "relative_intensity": null, "raman_active": true, "kinetic_energy": "Ag 98%"}, {"frequency_cm-1": 88, "symmetry": "Au (∥ b)", "relative_intensity": 4, "raman_active": false, "kinetic_energy": "Ag 48%, F 32%, Mg 20%"}, {"frequency_cm-1": 95, "symmetry": "Ag", "relative_intensity": null, "raman_active": true, "kinetic_energy": "Ag 96%"}, {"frequency_cm-1": 99, "symmetry": "Bu (⊥ b)", "relative_intensity": 7, "raman_active": false, "kinetic_energy": "Ag 47%, F 39%"}, {"frequency_cm-1": 122, "symmetry": "Bg", "relative_intensity": null, "raman_active": true, "kinetic_energy": "F 87%"}, {"frequency_cm-1": 132, "symmetry": "Bu (⊥ b)", "relative_intensity": 12, "raman_active": false, "kinetic_energy": "F 52%, Ag 36%"}, {"frequency_cm-1": 151, "symmetry": "Ag", "relative_intensity": null, "raman_active": true, "kinetic_energy": "F 98%"}, {"frequency_cm-1": 177, "symmetry": "Bu (⊥ b)", "relative_intensity": 7, "raman_active": false, "kinetic_energy": "F 49%, Mg 38%"}, {"frequency_cm-1": 199, "symmetry": "Au (∥ b)", "relative_intensity": 11, "raman_active": false, "kinetic_energy": "F 89%"}, {"frequency_cm-1": 202, "symmetry": "Bg", "relative_intensity": null, "raman_active": true, "kinetic_energy": "Mg 49%, F 46%"}, {"frequency_cm-1": 210, "symmetry": "Bg", "relative_intensity": null, "raman_active": true, "kinetic_energy": "F 68%, Mg 30%"}, {"frequency_cm-1": 221, "symmetry": "Bu (⊥ b)", "relative_intensity": 0, "raman_active": false, "kinetic_energy": "F 90%"}, {"frequency_cm-1": 230, "symmetry": "Au (∥ b)", "relative_intensity": 3, "raman_active": false, "kinetic_energy": "F 66%, Mg 33%"}, {"frequency_cm-1": 250, "symmetry": "Ag", "relative_intensity": null, "raman_active": true, "kinetic_energy": "F 98%"}, {"frequency_cm-1": 259, "symmetry": "Bu (⊥ b)", "relative_intensity": 8, "raman_active": false, "kinetic_energy": "F 76%, Mg 21%"}, {"frequency_cm-1": 262, "symmetry": "Bg", "relative_intensity": null, "raman_active": true, "kinetic_energy": "F 88%"}, {"frequency_cm-1": 290, "symmetry": "Ag", "relative_intensity": null, "raman_active": true, "kinetic_energy": "F 98%"}, {"frequency_cm-1": 290, "symmetry": "Bu (⊥ b)", "relative_intensity": 10, "raman_active": false, "kinetic_energy": "F 86%"}, {"frequency_cm-1": 290, "symmetry": "Au (∥ b)", "relative_intensity": 14, "raman_active": false, "kinetic_energy": "F 91%"}, {"frequency_cm-1": 310, "symmetry": "Ag", "relative_intensity": null, "raman_active": true, "kinetic_energy": "F 95%"}, {"frequency_cm-1": 336, "symmetry": "Bg", "relative_intensity": null, "raman_active": true, "kinetic_energy": "F 87%"}, {"frequency_cm-1": 354, "symmetry": "Bu (⊥ b)", "relative_intensity": 35, "raman_active": false, "kinetic_energy": "F 55%, Mg 45%", "motion": "stretches Mg–F"}, {"frequency_cm-1": 359, "symmetry": "Ag", "relative_intensity": null, "raman_active": true, "kinetic_energy": "F 88%"}, {"frequency_cm-1": 378, "symmetry": "Au (∥ b)", "relative_intensity": 6, "raman_active": false, "kinetic_energy": "F 91%", "motion": "stretches Mg–F"}, {"frequency_cm-1": 387, "symmetry": "Bg", "relative_intensity": null, "raman_active": true, "kinetic_energy": "F 68%, Mg 32%", "motion": "stretches Mg–F"}, {"frequency_cm-1": 408, "symmetry": "Bu (⊥ b)", "relative_intensity": 26, "raman_active": false, "kinetic_energy": "F 74%, Mg 25%", "motion": "stretches Mg–F"}, {"frequency_cm-1": 418, "symmetry": "Au (∥ b)", "relative_intensity": 100, "raman_active": false, "kinetic_energy": "F 51%, Mg 49%", "motion": "stretches Mg–F"}, {"frequency_cm-1": 421, "symmetry": "Ag", "relative_intensity": null, "raman_active": true, "kinetic_energy": "F 78%, Mg 21%", "motion": "stretches Mg–F"}, {"frequency_cm-1": 428, "symmetry": "Ag", "relative_intensity": null, "raman_active": true, "kinetic_energy": "F 100%"}, {"frequency_cm-1": 438, "symmetry": "Bu (⊥ b)", "relative_intensity": 76, "raman_active": false, "kinetic_energy": "Mg 58%, F 42%", "motion": "stretches Mg–F"}, {"frequency_cm-1": 439, "symmetry": "Bg", "relative_intensity": null, "raman_active": true, "kinetic_energy": "Mg 54%, F 46%", "motion": "stretches Mg–F"}, {"frequency_cm-1": 450, "symmetry": "Bu (⊥ b)", "relative_intensity": 88, "raman_active": false, "kinetic_energy": "Mg 62%, F 38%", "motion": "stretches Mg–F"}, {"frequency_cm-1": 454, "symmetry": "Au (∥ b)", "relative_intensity": 5, "raman_active": false, "kinetic_energy": "Mg 54%, F 46%", "motion": "stretches Mg–F"}, {"frequency_cm-1": 489, "symmetry": "Bu (⊥ b)", "relative_intensity": 25, "raman_active": false, "kinetic_energy": "Mg 69%, F 31%", "motion": "stretches Mg–F"}, {"frequency_cm-1": 492, "symmetry": "Ag", "relative_intensity": null, "raman_active": true, "kinetic_energy": "Mg 60%, F 40%", "motion": "stretches Mg–F"}]}, "structure": {"cell": {"a": 11.486, "b": 6.135, "c": 5.23, "beta": 71.46}, "sites": [["Ag", "4i", 0.2755, 0, 1.1605], ["Mg", "2a", 0, 0, 0], ["Mg", "4h", 0, 0.2594, 0.5], ["F", "4i", 0.0916, 0, 0.6008], ["F", "4i", 0.3984, 0, 0.4462], ["F", "8j", 0.0969, 0.2212, 0.1163]], "relaxed_in": "r²SCAN", "starting_structure": "a calculated one from the Alexandria database"}, "ground_state": {"method": "r²SCAN", "program": "dft", "energy_above_hull_meV_per_atom": 64, "magnetic_order": "none"}, "notes_on_the_results": {"notes": ["The second strongest line, at 450 cm⁻¹, is 88% as strong as the strongest, so a small error could make them change places.", "The Born charges, as means over directions and each element's atoms, are 1.30 for Ag, 2.01 for Mg and −1.08 for F. A line's dipole needn't follow from the mean Born charges, since their principal values run from −1.36 to −0.80 for F.", "The remaining notes are on the crystal's structure and ground state.", "The crystal's relaxation moved far from the starting structure."]}, "run_times": {"this_property": ["r²SCAN DFPT Γ-point phonons, permittivity and Born charges with their ground state (13 atoms, 60 k-points, further k-points of its own for the field's response): 68 s on 16 vCPUs (Intel Xeon)."]}}